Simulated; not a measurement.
{"formula": "BiScNpO6", "space_group": "P-31c", "property": "effective masses", "method": {"name": "r²SCAN without spin–orbit coupling or phonons, as the bare bands' conductivity masses, averaged over each edge's carriers at 300 K", "program": "The DFT code and BoltzTraP2 26.3.1"}, "notes": ["A carrier's mass is the harmonic mean over directions.", "The distance to the next band is the least at one k-point, among the states within 0.1 eV of the edge.", "A density-of-states mass is that of one band with both spins which would hold as many carriers.", "The moments are held in their order, which a real crystal may have lost at 300 K. Another order, even of nearly the same energy, can halve or double a heavy mass.", "In reality an actinide's 5f bands are much changed by spin–orbit coupling and by correlation, which are left out, so the figures for any edge that is made of them are only a rough guide.", "The remaining notes are on the crystal's structure and ground state.", "A partly filled 5f shell has several states in r²SCAN, and a calculation can end in one that is up to 0.1 eV per atom above the lowest, with another gap and another ranking of the magnetic orders.", "The ground state's moments on neptunium are the spins alone, without the orbital moments that spin–orbit coupling brings. The real moments on neptunium, and their order, may be quite different, or they may vanish.", "r²SCAN puts the filled 5f levels of neptunium too high and the empty ones too low, so the real gap may be much wider than r²SCAN's, as it was by 1.5 to 2 eV in our tests of three dioxides.", "With spin–orbit coupling a gap in r²SCAN is usually too narrow, so it needn't be nearer the real one than the gap without.", "r²SCAN can choose the wrong magnetic order, or give one to a crystal that really has none."], "caution": "Some of these results are doubtful; see the notes after them.", "structure": {"cell": {"a": 5.547, "c": 9.688}, "sites": [["Bi", "2b", 0, 0, 0], ["Sc", "2c", "1/3", "2/3", 0.25], ["Np", "2d", "2/3", "1/3", 0.25], ["O", "12i", 0.0067, 0.3601, 0.6383]], "relaxed_in": "r²SCAN", "starting_structure": "a calculated one from the Alexandria database"}, "values": {"electron_mass_mₑ": 2.2, "electron_masses_by_direction_mₑ": {"in the ab plane": 3.1, "along c": 1.4}, "electron_density_of_states_mass_mₑ": 1.3, "effective_density_of_conduction_states_at_300_K_per_cm3": 3.7e+19, "conduction_bottom_at": "Γ", "distance_to_the_next_conduction_band_of_its_spin_eV": 0.14, "distance_to_the_conduction_bottom_of_the_other_spin_eV": 0.14, "hole_mass_mₑ": 25, "hole_masses_by_direction_mₑ": {"in the ab plane": 42, "along c": 14}, "hole_density_of_states_mass_mₑ": 7.6, "effective_density_of_valence_states_at_300_K_per_cm3": 5.2e+20, "valence_top_at": "Γ", "distance_to_the_next_valence_band_of_its_spin_eV": 0.0, "distance_to_the_valence_top_of_the_other_spin_eV": 0.09}, "ground_state": {"method": "r²SCAN", "program": "dft", "energy_above_hull_meV_per_atom": 51, "magnetic_order": "ferromagnetic", "kind_of_order_is_decided_in_this_method": false}, "notes_on_the_results": {"notes": ["HSE06 puts a band edge in another valley, so the masses may differ from these.", "The remaining notes are on the crystal's structure and ground state.", "The magnetic order is undecided, since the lowest states are too close to rank with confidence.", "The gap depends on the order: in r²SCAN and on the same k-points, another state, with opposed spins and no net moment, has a gap that is 0.08 eV wider."], "on_the_method": {"known_error": "We have no test on magnets or on bands as narrow as its holes', whose masses depend strongly on the functional, and whose real carriers often hop as small polarons."}}, "run_times": {"this_property": ["r²SCAN single point with band energies, 5 runs (18 atoms, 196 k-points, spin-polarised): from 32 s (bands at 40 k-points) to 2.0 min (bands at 320 k-points) on 16 vCPUs (Intel Xeon), summing to 5.4 min.", "BoltzTraP2, band interpolation and Boltzmann transport (18 atoms, 17 bands, 135 irreducible k-points): 8 s on 4 vCPUs (AMD EPYC).", "Together these used 87 vCPU-minutes."]}}